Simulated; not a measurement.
{"material": "amorphous Al₀.₈In₀.₂O₁.₅ on 4H-SiC", "family": "amorphous insulators on GaN and silicon carbide", "design": {"channel": "4H-SiC", "host": "Al", "guest": "In", "share": 0.2, "nitrogen": 0}, "what": "one periodic stack of amorphous Al₀.₈In₀.₂O₁.₅ and 4H-SiC(0001), with two interfaces", "formula": "Al37In9C120H24O81Si120", "method": "Quenched from the melt with the learned potential PET-MAD, and partly relaxed in r²SCAN with the channel's inner planes held. The barriers use this stack's line-up, HSE06 edges for the channel, and dielectric-dependent PBE0 edges for the vibrating glass. The channel is two mirrored halves, whose backs are capped with hydrogen and face each other across a gap.", "check_against_measurements": {"summary": "Barriers for holes were compared with 18 photoemission values from three groups, mostly of simple oxides on GaN. A change of insulator within one group's values was 0.63 eV off, against 1.03 eV for predicting no change, but among the metal oxides alone it was hardly better than predicting no change. Barriers for electrons failed the same check (1.6 eV off, no better than no change), and oxynitrides, the interface's own dipole and the other properties are unchecked.", "properties": {"barrier for holes": {"bar": "missed, with an error in a change of 0.63 eV, where 0.5 was allowed and predicting no change gives 1.03", "least_change_taken_as_resolved": "0.65 eV"}}, "failed": {"barrier for electrons": "an error in a change of 1.63 eV, against a bar of 0.50 and 1.60 for predicting no change"}}, "known_limit": "Against 12 measured cases on GaN and SiC, ten of this method's conduction edges were within about 0.8 eV, as often high as low. MgO's was about 3 eV too low, and that of an oxide of Al and Ti 1.5 eV too high. So a change in the barrier for electrons between insulators was no better than predicting none.", "caveats": ["By our own rule, a cell is partly crystallised if its cations' strongest Bragg peak is over half a perfect crystal's. Glassy ones have 0.15 to 0.4 of it, and some lie between.", "The hybrid's gaps of these glasses can miss those of real films by about 2 eV either way. Silica's is 9.9 eV against a measured 8.9 (Afanas'ev and Stesmans, 2000), and MgO's barriers on GaN are 2.3 eV for holes and 0.1 for electrons, against a measured 1.2 and 2.8 (Supardan and colleagues, 2019)."], "against_photoemission": "This very pair wasn't compared. In the check's Al₂O₃ on 4H-SiC, the insulator's conduction edge over the channel's valence edge is 0.82 eV below one group's measured value, and the barrier for holes is 0.71 eV above one group's measured value. This design may miss by another amount.", "quench_ps": 13.8, "partly_crystallised": false, "strongest_bragg_peak_of_the_cations": 0.207, "barriers_ev": {"electrons": -0.301, "holes": 2.737}, "r2scan_gap_at_one_k_point_ev": 1.63, "largest_force_left_ev_angstrom": 0.061, "structure_from_learned_potential": {"lattice_angstrom": [[9.228, 5.328, 0.0], [-9.228, 5.328, 0.0], [0.0, 0.0, 44.556]], "sites_fractional": [["Si", 0.9967, 0.5025, 0.6159], ["Si", 0.1624, 0.8387, 0.6158], ["Si", 0.9983, 0.0011, 0.6161], ["Si", 0.1697, 0.335, 0.6146], ["Si", 0.3336, 0.6704, 0.6167], ["Si", 0.3356, 0.1688, 0.6145], ["Si", 0.5055, 0.5023, 0.615], ["Si", 0.6653, 0.8344, 0.6154], ["Si", 0.4949, 0.0021, 0.6161], ["Si", 0.6709, 0.3345, 0.6163], ["Si", 0.8348, 0.6737, 0.6137], ["Si", 0.8315, 0.1672, 0.6169], ["C", 0.166, 0.6702, 0.6026], ["C", 0.3305, 0.0017, 0.6006], ["C", 0.1678, 0.1684, 0.6014], ["C", 0.336, 0.5037, 0.6018], ["C", 0.4976, 0.8357, 0.6018], ["C", 0.5032, 0.3341, 0.6012], ["C", 0.6658, 0.6685, 0.6003], ["C", 0.8333, 0.0029, 0.6017], ["C", 0.6662, 0.1671, 0.6019], ["C", 0.8325, 0.5025, 0.601], ["C", 0.0003, 0.8379, 0.6], ["C", 0.0008, 0.3348, 0.6023], ["Si", 0.1666, 0.6676, 0.5594], ["Si", 0.3327, 0.0002, 0.5585], ["Si", 0.1666, 0.1666, 0.5587], ["Si", 0.334, 0.5011, 0.5589], ["Si", 0.4992, 0.8337, 0.5592], ["Si", 0.5009, 0.3333, 0.5587], ["Si", 0.6662, 0.6668, 0.5584], ["Si", 0.8333, 0.0007, 0.5591], ["Si", 0.6665, 0.1665, 0.5592], ["Si", 0.833, 0.5001, 0.5588], ["Si", 0.0003, 0.8343, 0.5584], ["Si", 0.9999, 0.3332, 0.5592], ["C", 0.1667, 0.5, 0.5445], ["C", 0.3333, 0.8333, 0.5445], ["C", 0.1667, 1.0, 0.5445], ["C", 0.3333, 0.3333, 0.5445], ["C", 0.5, 0.6667, 0.5445], ["C", 0.5, 0.1667, 0.5445], ["C", 0.6667, 0.5, 0.5445], ["C", 0.8333, 0.8333, 0.5445], ["C", 0.6667, 1.0, 0.5445], ["C", 0.8333, 0.3333, 0.5445], ["C", 0.0, 0.6667, 0.5445], ["C", 0.0, 0.1667, 0.5445], ["Si", 0.1667, 0.5, 0.502], ["Si", 0.3333, 0.8333, 0.502], ["Si", 0.1667, 1.0, 0.502], ["Si", 0.3333, 0.3333, 0.502], ["Si", 0.5, 0.6667, 0.502], ["Si", 0.5, 0.1667, 0.502], ["Si", 0.6667, 0.5, 0.502], ["Si", 0.8333, 0.8333, 0.502], ["Si", 0.6667, 1.0, 0.502], ["Si", 0.8333, 0.3333, 0.502], ["Si", 0.0, 0.6667, 0.502], ["Si", 0.0, 0.1667, 0.502], ["C", 0.1667, 0.6667, 0.4879], ["C", 0.3333, 0.0, 0.4879], ["C", 0.1667, 0.1667, 0.4879], ["C", 0.3333, 0.5, 0.4879], ["C", 0.5, 0.8333, 0.4879], ["C", 0.5, 0.3333, 0.4879], ["C", 0.6667, 0.6667, 0.4879], ["C", 0.8333, 0.0, 0.4879], ["C", 0.6667, 0.1667, 0.4879], ["C", 0.8333, 0.5, 0.4879], ["C", 0.0, 0.8333, 0.4879], ["C", 0.0, 0.3333, 0.4879], ["Si", 0.1667, 0.6667, 0.4455], ["Si", 0.3333, 0.0, 0.4455], ["Si", 0.1667, 0.1667, 0.4455], ["Si", 0.3333, 0.5, 0.4455], ["Si", 0.5, 0.8333, 0.4455], ["Si", 0.5, 0.3333, 0.4455], ["Si", 0.6667, 0.6667, 0.4455], ["Si", 0.8333, 0.0, 0.4455], ["Si", 0.6667, 0.1667, 0.4455], ["Si", 0.8333, 0.5, 0.4455], ["Si", 0.0, 0.8333, 0.4455], ["Si", 0.0, 0.3333, 0.4455], ["C", 1.0, 0.5, 0.4315], ["C", 0.1667, 0.8333, 0.4315], ["C", 0.0, 0.0, 0.4315], ["C", 0.1667, 0.3333, 0.4315], ["C", 0.3333, 0.6667, 0.4315], ["C", 0.3333, 0.1667, 0.4315], ["C", 0.5, 0.5, 0.4315], ["C", 0.6667, 0.8333, 0.4315], ["C", 0.5, 1.0, 0.4315], ["C", 0.6667, 0.3333, 0.4315], ["C", 0.8333, 0.6667, 0.4315], ["C", 0.8333, 0.1667, 0.4315], ["Si", 1.0, 0.5, 0.389], ["Si", 0.1667, 0.8333, 0.389], ["Si", 0.0, 0.0, 0.389], ["Si", 0.1667, 0.3333, 0.389], ["Si", 0.3333, 0.6667, 0.389], ["Si", 0.3333, 0.1667, 0.389], ["Si", 0.5, 0.5, 0.389], ["Si", 0.6667, 0.8333, 0.389], ["Si", 0.5, 1.0, 0.389], ["Si", 0.6667, 0.3333, 0.389], ["Si", 0.8333, 0.6667, 0.389], ["Si", 0.8333, 0.1667, 0.389], ["C", 0.1667, 0.6667, 0.3749], ["C", 0.3333, 0.0, 0.3749], ["C", 0.1667, 0.1667, 0.3749], ["C", 0.3333, 0.5, 0.3749], ["C", 0.5, 0.8333, 0.3749], ["C", 0.5, 0.3333, 0.3749], ["C", 0.6667, 0.6667, 0.3749], ["C", 0.8333, 0.0, 0.3749], ["C", 0.6667, 0.1667, 0.3749], ["C", 0.8333, 0.5, 0.3749], ["C", 0.0, 0.8333, 0.3749], ["C", 0.0, 0.3333, 0.3749], ["H", 0.1667, 0.6667, 0.3508], ["H", 0.3333, 0.0, 0.3508], ["H", 0.1667, 0.1667, 0.3508], ["H", 0.3333, 0.5, 0.3508], ["H", 0.5, 0.8333, 0.3508], ["H", 0.5, 0.3333, 0.3508], ["H", 0.6667, 0.6667, 0.3508], ["H", 0.8333, 0.0, 0.3508], ["H", 0.6667, 0.1667, 0.3508], ["H", 0.8333, 0.5, 0.3508], ["H", 0.0, 0.8333, 0.3508], ["H", 0.0, 0.3333, 0.3508], ["Si", 0.9979, 0.4975, 0.0008], ["Si", 0.1647, 0.83, 0.9995], ["Si", 0.9989, 0.9995, 0.0015], ["Si", 0.1705, 0.3346, 0.0028], ["Si", 0.3345, 0.6672, 0.0017], ["Si", 0.3335, 0.1655, 0.9999], ["Si", 0.5024, 0.5017, 0.0002], ["Si", 0.6684, 0.8372, 0.9999], ["Si", 0.5026, 0.001, 0.9999], ["Si", 0.6665, 0.3336, 0.9981], ["Si", 0.836, 0.6672, 0.9992], ["Si", 0.833, 0.1689, 1.0], ["C", 0.1655, 0.6651, 0.0142], ["C", 0.3329, 0.9975, 0.013], ["C", 0.1671, 0.1662, 0.0151], ["C", 0.3354, 0.5014, 0.0154], ["C", 0.5011, 0.8342, 0.0144], ["C", 0.5009, 0.3332, 0.0133], ["C", 0.6701, 0.6696, 0.0131], ["C", 0.8336, 0.0027, 0.0144], ["C", 0.6671, 0.1684, 0.0139], ["C", 0.8323, 0.4997, 0.0138], ["C", 0.0007, 0.833, 0.0141], ["C", 0.0009, 0.333, 0.014], ["Si", 0.1662, 0.6666, 0.0567], ["Si", 0.3332, 0.9995, 0.0561], ["Si", 0.1669, 0.1665, 0.0571], ["Si", 0.3339, 0.5003, 0.0572], ["Si", 0.5005, 0.8337, 0.0567], ["Si", 0.5005, 0.3332, 0.056], ["Si", 0.6676, 0.6673, 0.0561], ["Si", 0.8331, 0.0006, 0.0567], ["Si", 0.6666, 0.1671, 0.0563], ["Si", 0.8327, 0.4999, 0.0563], ["Si", 0.0002, 0.833, 0.0565], ["Si", 0.9997, 0.3331, 0.0568], ["C", 0.1667, 0.5, 0.0705], ["C", 0.3333, 0.8333, 0.0705], ["C", 0.1667, 1.0, 0.0705], ["C", 0.3333, 0.3333, 0.0705], ["C", 0.5, 0.6667, 0.0705], ["C", 0.5, 0.1667, 0.0705], ["C", 0.6667, 0.5, 0.0705], ["C", 0.8333, 0.8333, 0.0705], ["C", 0.6667, 1.0, 0.0705], ["C", 0.8333, 0.3333, 0.0705], ["C", 0.0, 0.6667, 0.0705], ["C", 0.0, 0.1667, 0.0705], ["Si", 0.1667, 0.5, 0.113], ["Si", 0.3333, 0.8333, 0.113], ["Si", 0.1667, 1.0, 0.113], ["Si", 0.3333, 0.3333, 0.113], ["Si", 0.5, 0.6667, 0.113], ["Si", 0.5, 0.1667, 0.113], ["Si", 0.6667, 0.5, 0.113], ["Si", 0.8333, 0.8333, 0.113], ["Si", 0.6667, 1.0, 0.113], ["Si", 0.8333, 0.3333, 0.113], ["Si", 0.0, 0.6667, 0.113], ["Si", 0.0, 0.1667, 0.113], ["C", 0.1667, 0.6667, 0.1272], ["C", 0.3333, 0.0, 0.1272], ["C", 0.1667, 0.1667, 0.1272], ["C", 0.3333, 0.5, 0.1272], ["C", 0.5, 0.8333, 0.1272], ["C", 0.5, 0.3333, 0.1272], ["C", 0.6667, 0.6667, 0.1272], ["C", 0.8333, 0.0, 0.1272], ["C", 0.6667, 0.1667, 0.1272], ["C", 0.8333, 0.5, 0.1272], ["C", 0.0, 0.8333, 0.1272], ["C", 0.0, 0.3333, 0.1272], ["Si", 0.1667, 0.6667, 0.1695], ["Si", 0.3333, 0.0, 0.1695], ["Si", 0.1667, 0.1667, 0.1695], ["Si", 0.3333, 0.5, 0.1695], ["Si", 0.5, 0.8333, 0.1695], ["Si", 0.5, 0.3333, 0.1695], ["Si", 0.6667, 0.6667, 0.1695], ["Si", 0.8333, 0.0, 0.1695], ["Si", 0.6667, 0.1667, 0.1695], ["Si", 0.8333, 0.5, 0.1695], ["Si", 0.0, 0.8333, 0.1695], ["Si", 0.0, 0.3333, 0.1695], ["C", 1.0, 0.5, 0.1835], ["C", 0.1667, 0.8333, 0.1835], ["C", 0.0, 0.0, 0.1835], ["C", 0.1667, 0.3333, 0.1835], ["C", 0.3333, 0.6667, 0.1835], ["C", 0.3333, 0.1667, 0.1835], ["C", 0.5, 0.5, 0.1835], ["C", 0.6667, 0.8333, 0.1835], ["C", 0.5, 1.0, 0.1835], ["C", 0.6667, 0.3333, 0.1835], ["C", 0.8333, 0.6667, 0.1835], ["C", 0.8333, 0.1667, 0.1835], ["Si", 1.0, 0.5, 0.226], ["Si", 0.1667, 0.8333, 0.226], ["Si", 0.0, 0.0, 0.226], ["Si", 0.1667, 0.3333, 0.226], ["Si", 0.3333, 0.6667, 0.226], ["Si", 0.3333, 0.1667, 0.226], ["Si", 0.5, 0.5, 0.226], ["Si", 0.6667, 0.8333, 0.226], ["Si", 0.5, 1.0, 0.226], ["Si", 0.6667, 0.3333, 0.226], ["Si", 0.8333, 0.6667, 0.226], ["Si", 0.8333, 0.1667, 0.226], ["C", 0.1667, 0.6667, 0.2402], ["C", 0.3333, 0.0, 0.2402], ["C", 0.1667, 0.1667, 0.2402], ["C", 0.3333, 0.5, 0.2402], ["C", 0.5, 0.8333, 0.2402], ["C", 0.5, 0.3333, 0.2402], ["C", 0.6667, 0.6667, 0.2402], ["C", 0.8333, 0.0, 0.2402], ["C", 0.6667, 0.1667, 0.2402], ["C", 0.8333, 0.5, 0.2402], ["C", 0.0, 0.8333, 0.2402], ["C", 0.0, 0.3333, 0.2402], ["H", 0.1667, 0.6667, 0.2642], ["H", 0.3333, 0.0, 0.2642], ["H", 0.1667, 0.1667, 0.2642], ["H", 0.3333, 0.5, 0.2642], ["H", 0.5, 0.8333, 0.2642], ["H", 0.5, 0.3333, 0.2642], ["H", 0.6667, 0.6667, 0.2642], ["H", 0.8333, 0.0, 0.2642], ["H", 0.6667, 0.1667, 0.2642], ["H", 0.8333, 0.5, 0.2642], ["H", 0.0, 0.8333, 0.2642], ["H", 0.0, 0.3333, 0.2642], ["O", 0.7317, 0.7902, 0.7658], ["O", 0.2137, 0.6248, 0.7103], ["O", 0.5291, 0.3977, 0.7541], ["O", 0.3231, 0.6619, 0.6542], ["Al", 0.7788, 0.2747, 0.6826], ["O", 0.7513, 0.5498, 0.8659], ["O", 0.5289, 0.3759, 0.9076], ["O", 0.2151, 0.8863, 0.7596], ["Al", 0.4014, 0.3139, 0.7837], ["O", 0.34, 0.175, 0.6529], ["O", 0.1314, 0.1484, 0.9128], ["O", 0.1485, 0.3606, 0.7541], ["O", 0.6796, 0.8609, 0.9633], ["O", 0.9516, 0.3393, 0.7036], ["Al", 0.6957, 0.1199, 0.8728], ["Al", 0.1716, 0.4985, 0.8951], ["In", 0.0755, 0.6943, 0.7321], ["Al", 0.3168, 0.0018, 0.6722], ["Al", 0.277, 0.5019, 0.7748], ["Al", 0.0005, 0.646, 0.9401], ["Al", 0.985, 0.3476, 0.7418], ["O", 0.3504, 0.4316, 0.8015], ["Al", 0.3487, 0.3379, 0.6685], ["O", 0.9153, 0.7265, 0.7568], ["Al", 0.4892, 0.508, 0.7287], ["O", 0.889, 0.9235, 0.7075], ["O", 0.0712, 0.6518, 0.8631], ["O", 0.7053, 0.5361, 0.8058], ["In", 0.6966, 0.3377, 0.8147], ["O", 0.4652, 0.2329, 0.8088], ["In", 0.0551, 0.1427, 0.7723], ["O", 0.3644, 0.7092, 0.8648], ["O", 0.0139, 0.7023, 0.8059], ["Al", 0.0143, 0.8932, 0.681], ["O", 0.622, 0.6973, 0.9024], ["Al", 0.6143, 0.2985, 0.7406], ["O", 0.0035, 0.5057, 0.7601], ["O", 0.646, 0.9351, 0.862], ["O", 0.7464, 0.0504, 0.8085], ["Al", 0.9702, 0.1438, 0.895], ["O", 0.357, 0.3885, 0.7048], ["O", 0.658, 0.6222, 0.7131], ["Al", 0.0073, 0.3169, 0.8384], ["O", 0.9187, 0.3985, 0.8201], ["O", 0.3134, 0.1586, 0.9636], ["Al", 0.6736, 0.015, 0.9397], ["O", 0.3336, 0.6563, 0.9647], ["O", 0.1918, 0.3383, 0.6524], ["O", 0.8861, 0.1639, 0.7554], ["O", 0.4681, 0.1238, 0.7334], ["O", 0.8247, 0.1701, 0.654], ["O", 0.9845, 0.0196, 0.8675], ["Al", 0.8334, 0.7216, 0.7914], ["Al", 0.2503, 0.7894, 0.8599], ["O", 0.8569, 0.4804, 0.9159], ["Al", 0.8924, 0.335, 0.9353], ["O", 0.7261, 0.3802, 0.7096], ["O", 0.5262, 0.889, 0.9154], ["O", 0.8536, 0.6739, 0.9621], ["Al", 0.4027, 0.106, 0.8382], ["Al", 0.2781, 0.0462, 0.7367], ["O", 0.2573, 0.1665, 0.7626], ["O", 0.9694, 0.7646, 0.9097], ["O", 0.8447, 0.6956, 0.6496], ["O", 0.6716, 0.3344, 0.9617], ["Al", 0.5208, 0.9847, 0.7218], ["In", 0.8073, 0.8147, 0.9312], ["O", 0.0059, 0.0093, 0.9647], ["O", 0.8193, 0.0148, 0.9168], ["Al", 0.1564, 0.8754, 0.7972], ["O", 0.4312, 0.6085, 0.7524], ["Al", 0.3402, 0.5061, 0.9493], ["O", 0.8254, 0.1784, 0.9626], ["Al", 0.3523, 0.5711, 0.8325], ["Al", 0.5598, 0.7766, 0.769], ["O", 0.2573, 0.1222, 0.8528], ["Al", 0.5007, 0.5089, 0.8936], ["Al", 0.6709, 0.6031, 0.8393], ["O", 0.6983, 0.2566, 0.7713], ["O", 0.4683, 0.004, 0.652], ["In", 0.1397, 0.9814, 0.8904], ["O", 0.0631, 0.2139, 0.8174], ["O", 0.3365, 0.5031, 0.9102], ["O", 0.1887, 0.3368, 0.9649], ["O", 0.5665, 0.9439, 0.7591], ["O", 0.151, 0.6296, 0.9183], ["O", 0.6877, 0.3382, 0.6535], ["O", 0.2913, 0.9152, 0.891], ["Al", 0.5364, 0.7903, 0.8857], ["O", 0.492, 0.5097, 0.9641], ["O", 0.1603, 0.8639, 0.6527], ["Al", 0.0905, 0.083, 0.8351], ["O", 0.5123, 0.743, 0.8091], ["O", 0.1913, 0.016, 0.701], ["O", 0.5069, 0.4824, 0.6518], ["O", 0.5375, 0.8291, 0.7068], ["O", 0.0627, 0.9744, 0.8028], ["O", 0.4934, 0.5491, 0.8542], ["Al", 0.9152, 0.6106, 0.8826], ["Al", 0.6561, 0.3435, 0.9224], ["O", 0.6554, 0.8248, 0.651], ["O", 0.8846, 0.2069, 0.8665], ["In", 0.1295, 0.4668, 0.6774], ["O", 0.9975, 0.0004, 0.6524], ["O", 0.3486, 0.9027, 0.7016], ["O", 0.1528, 0.8052, 0.9622], ["O", 0.685, 0.1123, 0.7046], ["O", 0.9844, 0.4883, 0.9637], ["O", 0.7025, 0.1962, 0.9129], ["In", 0.3284, 0.8305, 0.9334], ["Al", 0.0375, 0.5541, 0.7987], ["O", 0.2912, 0.9141, 0.8277], ["Al", 0.817, 0.7641, 0.73], ["Al", 0.1628, 0.1639, 0.9504], ["Al", 0.7195, 0.1003, 0.7737], ["O", 0.5865, 0.1706, 0.8516], ["O", 0.9844, 0.4943, 0.6522], ["In", 0.7474, 0.9702, 0.6842], ["In", 0.7347, 0.5371, 0.6797], ["Al", 0.6784, 0.8853, 0.8257], ["O", 0.217, 0.5783, 0.8035], ["Al", 0.3695, 0.755, 0.6892], ["O", 0.5119, 0.9975, 0.9633], ["O", 0.0282, 0.332, 0.9131], ["O", 0.9474, 0.7219, 0.7013], ["O", 0.7737, 0.7849, 0.8263], ["O", 0.1735, 0.4402, 0.8572]]}, "structure_after_r2scan": {"lattice_angstrom": [[9.228, 5.328, 0.0], [-9.228, 5.328, 0.0], [0.0, 0.0, 44.556]], "sites_fractional": [["Si", 0.9967, 0.5013, 0.6155], ["Si", 0.1621, 0.8369, 0.6152], ["Si", 0.9977, 0.9993, 0.6159], ["Si", 0.1692, 0.3333, 0.6143], ["Si", 0.3333, 0.6688, 0.6162], ["Si", 0.335, 0.1669, 0.6141], ["Si", 0.5046, 0.5005, 0.6147], ["Si", 0.6648, 0.8329, 0.6151], ["Si", 0.4947, 0.0006, 0.6157], ["Si", 0.6704, 0.3328, 0.6158], ["Si", 0.8344, 0.6723, 0.6136], ["Si", 0.831, 0.1655, 0.6165], ["C", 0.1659, 0.669, 0.6024], ["C", 0.3303, 0.0003, 0.6004], ["C", 0.1671, 0.1666, 0.6014], ["C", 0.3354, 0.5023, 0.6017], ["C", 0.4976, 0.8345, 0.6016], ["C", 0.5025, 0.3325, 0.6011], ["C", 0.6654, 0.6671, 0.6003], ["C", 0.8329, 0.0015, 0.6015], ["C", 0.6657, 0.1656, 0.6016], ["C", 0.8322, 0.5015, 0.6009], ["C", 0.9997, 0.8363, 0.5999], ["C", 0.0005, 0.3336, 0.6022], ["Si", 0.1665, 0.6674, 0.5592], ["Si", 0.3326, 1.0, 0.5584], ["Si", 0.1665, 0.1662, 0.5587], ["Si", 0.3341, 0.5009, 0.5589], ["Si", 0.4992, 0.8334, 0.5591], ["Si", 0.5009, 0.3329, 0.5586], ["Si", 0.6661, 0.6665, 0.5584], ["Si", 0.8332, 0.0004, 0.5591], ["Si", 0.6663, 0.1661, 0.5591], ["Si", 0.8329, 0.5, 0.5587], ["Si", 0.0001, 0.834, 0.5583], ["Si", 0.9999, 0.333, 0.5591], ["C", 0.1667, 0.5, 0.5445], ["C", 0.3333, 0.8333, 0.5445], ["C", 0.1667, 1.0, 0.5445], ["C", 0.3333, 0.3333, 0.5445], ["C", 0.5, 0.6667, 0.5445], ["C", 0.5, 0.1667, 0.5445], ["C", 0.6667, 0.5, 0.5445], ["C", 0.8333, 0.8333, 0.5445], ["C", 0.6667, 1.0, 0.5445], ["C", 0.8333, 0.3333, 0.5445], ["C", 0.0, 0.6667, 0.5445], ["C", 0.0, 0.1667, 0.5445], ["Si", 0.1667, 0.5, 0.502], ["Si", 0.3333, 0.8333, 0.502], ["Si", 0.1667, 1.0, 0.502], ["Si", 0.3333, 0.3333, 0.502], ["Si", 0.5, 0.6667, 0.502], ["Si", 0.5, 0.1667, 0.502], ["Si", 0.6667, 0.5, 0.502], ["Si", 0.8333, 0.8333, 0.502], ["Si", 0.6667, 1.0, 0.502], ["Si", 0.8333, 0.3333, 0.502], ["Si", 0.0, 0.6667, 0.502], ["Si", 0.0, 0.1667, 0.502], ["C", 0.1667, 0.6667, 0.4879], ["C", 0.3333, 0.0, 0.4879], ["C", 0.1667, 0.1667, 0.4879], ["C", 0.3333, 0.5, 0.4879], ["C", 0.5, 0.8333, 0.4879], ["C", 0.5, 0.3333, 0.4879], ["C", 0.6667, 0.6667, 0.4879], ["C", 0.8333, 0.0, 0.4879], ["C", 0.6667, 0.1667, 0.4879], ["C", 0.8333, 0.5, 0.4879], ["C", 0.0, 0.8333, 0.4879], ["C", 0.0, 0.3333, 0.4879], ["Si", 0.1667, 0.6667, 0.4455], ["Si", 0.3333, 0.0, 0.4455], ["Si", 0.1667, 0.1667, 0.4455], ["Si", 0.3333, 0.5, 0.4455], ["Si", 0.5, 0.8333, 0.4455], ["Si", 0.5, 0.3333, 0.4455], ["Si", 0.6667, 0.6667, 0.4455], ["Si", 0.8333, 0.0, 0.4455], ["Si", 0.6667, 0.1667, 0.4455], ["Si", 0.8333, 0.5, 0.4455], ["Si", 0.0, 0.8333, 0.4455], ["Si", 0.0, 0.3333, 0.4455], ["C", 1.0, 0.5, 0.4315], ["C", 0.1667, 0.8333, 0.4315], ["C", 0.0, 0.0, 0.4315], ["C", 0.1667, 0.3333, 0.4315], ["C", 0.3333, 0.6667, 0.4315], ["C", 0.3333, 0.1667, 0.4315], ["C", 0.5, 0.5, 0.4315], ["C", 0.6667, 0.8333, 0.4315], ["C", 0.5, 1.0, 0.4315], ["C", 0.6667, 0.3333, 0.4315], ["C", 0.8333, 0.6667, 0.4315], ["C", 0.8333, 0.1667, 0.4315], ["Si", 1.0, 0.5, 0.389], ["Si", 0.1667, 0.8333, 0.389], ["Si", 0.0, 0.0, 0.389], ["Si", 0.1667, 0.3333, 0.389], ["Si", 0.3333, 0.6667, 0.389], ["Si", 0.3333, 0.1667, 0.389], ["Si", 0.5, 0.5, 0.389], ["Si", 0.6667, 0.8333, 0.389], ["Si", 0.5, 1.0, 0.389], ["Si", 0.6667, 0.3333, 0.389], ["Si", 0.8333, 0.6667, 0.389], ["Si", 0.8333, 0.1667, 0.389], ["C", 0.1667, 0.6667, 0.3749], ["C", 0.3333, 0.0, 0.3749], ["C", 0.1667, 0.1667, 0.3749], ["C", 0.3333, 0.5, 0.3749], ["C", 0.5, 0.8333, 0.3749], ["C", 0.5, 0.3333, 0.3749], ["C", 0.6667, 0.6667, 0.3749], ["C", 0.8333, 0.0, 0.3749], ["C", 0.6667, 0.1667, 0.3749], ["C", 0.8333, 0.5, 0.3749], ["C", 0.0, 0.8333, 0.3749], ["C", 0.0, 0.3333, 0.3749], ["H", 0.1667, 0.6667, 0.3508], ["H", 0.3333, 0.0, 0.3508], ["H", 0.1667, 0.1667, 0.3508], ["H", 0.3333, 0.5, 0.3508], ["H", 0.5, 0.8333, 0.3508], ["H", 0.5, 0.3333, 0.3508], ["H", 0.6667, 0.6667, 0.3508], ["H", 0.8333, 0.0, 0.3508], ["H", 0.6667, 0.1667, 0.3508], ["H", 0.8333, 0.5, 0.3508], ["H", 0.0, 0.8333, 0.3508], ["H", 0.0, 0.3333, 0.3508], ["Si", 0.9975, 0.4961, 0.0005], ["Si", 0.1645, 0.8287, 0.9991], ["Si", 0.9983, 0.998, 0.0011], ["Si", 0.1696, 0.3331, 0.0025], ["Si", 0.3341, 0.6656, 0.0014], ["Si", 0.3333, 0.1641, 0.9994], ["Si", 0.5022, 0.5003, 0.9998], ["Si", 0.6677, 0.8356, 0.9997], ["Si", 0.5022, 0.9996, 0.9996], ["Si", 0.6663, 0.3321, 0.9979], ["Si", 0.8357, 0.6657, 0.999], ["Si", 0.8323, 0.1672, 0.9999], ["C", 0.1653, 0.6639, 0.0139], ["C", 0.3329, 0.9966, 0.0127], ["C", 0.1667, 0.165, 0.0148], ["C", 0.335, 0.4999, 0.0152], ["C", 0.5005, 0.8328, 0.0142], ["C", 0.5006, 0.332, 0.013], ["C", 0.6697, 0.6681, 0.0129], ["C", 0.8333, 0.0012, 0.0142], ["C", 0.6667, 0.1671, 0.0138], ["C", 0.8322, 0.4984, 0.0136], ["C", 0.0005, 0.832, 0.0138], ["C", 0.0006, 0.3317, 0.0138], ["Si", 0.1662, 0.6663, 0.0565], ["Si", 0.3331, 0.9991, 0.0559], ["Si", 0.1667, 0.1662, 0.0569], ["Si", 0.3338, 0.5, 0.0571], ["Si", 0.5003, 0.8334, 0.0565], ["Si", 0.5003, 0.3329, 0.0559], ["Si", 0.6675, 0.667, 0.056], ["Si", 0.833, 0.0003, 0.0565], ["Si", 0.6664, 0.1668, 0.0562], ["Si", 0.8326, 0.4996, 0.0561], ["Si", 0.0001, 0.8328, 0.0564], ["Si", 0.9996, 0.3328, 0.0567], ["C", 0.1667, 0.5, 0.0705], ["C", 0.3333, 0.8333, 0.0705], ["C", 0.1667, 1.0, 0.0705], ["C", 0.3333, 0.3333, 0.0705], ["C", 0.5, 0.6667, 0.0705], ["C", 0.5, 0.1667, 0.0705], ["C", 0.6667, 0.5, 0.0705], ["C", 0.8333, 0.8333, 0.0705], ["C", 0.6667, 1.0, 0.0705], ["C", 0.8333, 0.3333, 0.0705], ["C", 0.0, 0.6667, 0.0705], ["C", 0.0, 0.1667, 0.0705], ["Si", 0.1667, 0.5, 0.113], ["Si", 0.3333, 0.8333, 0.113], ["Si", 0.1667, 1.0, 0.113], ["Si", 0.3333, 0.3333, 0.113], ["Si", 0.5, 0.6667, 0.113], ["Si", 0.5, 0.1667, 0.113], ["Si", 0.6667, 0.5, 0.113], ["Si", 0.8333, 0.8333, 0.113], ["Si", 0.6667, 1.0, 0.113], ["Si", 0.8333, 0.3333, 0.113], ["Si", 0.0, 0.6667, 0.113], ["Si", 0.0, 0.1667, 0.113], ["C", 0.1667, 0.6667, 0.1272], ["C", 0.3333, 0.0, 0.1272], ["C", 0.1667, 0.1667, 0.1272], ["C", 0.3333, 0.5, 0.1272], ["C", 0.5, 0.8333, 0.1272], ["C", 0.5, 0.3333, 0.1272], ["C", 0.6667, 0.6667, 0.1272], ["C", 0.8333, 0.0, 0.1272], ["C", 0.6667, 0.1667, 0.1272], ["C", 0.8333, 0.5, 0.1272], ["C", 0.0, 0.8333, 0.1272], ["C", 0.0, 0.3333, 0.1272], ["Si", 0.1667, 0.6667, 0.1695], ["Si", 0.3333, 0.0, 0.1695], ["Si", 0.1667, 0.1667, 0.1695], ["Si", 0.3333, 0.5, 0.1695], ["Si", 0.5, 0.8333, 0.1695], ["Si", 0.5, 0.3333, 0.1695], ["Si", 0.6667, 0.6667, 0.1695], ["Si", 0.8333, 0.0, 0.1695], ["Si", 0.6667, 0.1667, 0.1695], ["Si", 0.8333, 0.5, 0.1695], ["Si", 0.0, 0.8333, 0.1695], ["Si", 0.0, 0.3333, 0.1695], ["C", 1.0, 0.5, 0.1835], ["C", 0.1667, 0.8333, 0.1835], ["C", 0.0, 0.0, 0.1835], ["C", 0.1667, 0.3333, 0.1835], ["C", 0.3333, 0.6667, 0.1835], ["C", 0.3333, 0.1667, 0.1835], ["C", 0.5, 0.5, 0.1835], ["C", 0.6667, 0.8333, 0.1835], ["C", 0.5, 1.0, 0.1835], ["C", 0.6667, 0.3333, 0.1835], ["C", 0.8333, 0.6667, 0.1835], ["C", 0.8333, 0.1667, 0.1835], ["Si", 1.0, 0.5, 0.226], ["Si", 0.1667, 0.8333, 0.226], ["Si", 0.0, 0.0, 0.226], ["Si", 0.1667, 0.3333, 0.226], ["Si", 0.3333, 0.6667, 0.226], ["Si", 0.3333, 0.1667, 0.226], ["Si", 0.5, 0.5, 0.226], ["Si", 0.6667, 0.8333, 0.226], ["Si", 0.5, 1.0, 0.226], ["Si", 0.6667, 0.3333, 0.226], ["Si", 0.8333, 0.6667, 0.226], ["Si", 0.8333, 0.1667, 0.226], ["C", 0.1667, 0.6667, 0.2402], ["C", 0.3333, 0.0, 0.2402], ["C", 0.1667, 0.1667, 0.2402], ["C", 0.3333, 0.5, 0.2402], ["C", 0.5, 0.8333, 0.2402], ["C", 0.5, 0.3333, 0.2402], ["C", 0.6667, 0.6667, 0.2402], ["C", 0.8333, 0.0, 0.2402], ["C", 0.6667, 0.1667, 0.2402], ["C", 0.8333, 0.5, 0.2402], ["C", 0.0, 0.8333, 0.2402], ["C", 0.0, 0.3333, 0.2402], ["H", 0.1667, 0.6667, 0.2642], ["H", 0.3333, 0.0, 0.2642], ["H", 0.1667, 0.1667, 0.2642], ["H", 0.3333, 0.5, 0.2642], ["H", 0.5, 0.8333, 0.2642], ["H", 0.5, 0.3333, 0.2642], ["H", 0.6667, 0.6667, 0.2642], ["H", 0.8333, 0.0, 0.2642], ["H", 0.6667, 0.1667, 0.2642], ["H", 0.8333, 0.5, 0.2642], ["H", 0.0, 0.8333, 0.2642], ["H", 0.0, 0.3333, 0.2642], ["O", 0.7309, 0.782, 0.7653], ["O", 0.2133, 0.6195, 0.71], ["O", 0.5274, 0.3897, 0.754], ["O", 0.322, 0.659, 0.6538], ["Al", 0.7763, 0.2685, 0.6823], ["O", 0.7525, 0.5387, 0.8646], ["O", 0.5286, 0.369, 0.9068], ["O", 0.2148, 0.8803, 0.7595], ["Al", 0.4009, 0.3063, 0.7838], ["O", 0.3391, 0.1714, 0.6527], ["O", 0.133, 0.146, 0.9125], ["O", 0.1475, 0.3533, 0.754], ["O", 0.6781, 0.8575, 0.963], ["O", 0.9504, 0.3355, 0.7033], ["Al", 0.6949, 0.1111, 0.8731], ["Al", 0.1709, 0.4923, 0.8951], ["In", 0.0758, 0.6884, 0.7319], ["Al", 0.3167, 0.9976, 0.6719], ["Al", 0.2768, 0.4949, 0.7745], ["Al", 0.0003, 0.6428, 0.9399], ["Al", 0.9848, 0.3415, 0.7414], ["O", 0.3517, 0.426, 0.8012], ["Al", 0.3477, 0.3338, 0.6682], ["O", 0.9141, 0.7177, 0.7563], ["Al", 0.49, 0.5015, 0.7286], ["O", 0.8889, 0.9164, 0.7072], ["O", 0.0707, 0.6471, 0.8625], ["O", 0.703, 0.5278, 0.805], ["In", 0.6975, 0.3313, 0.8149], ["O", 0.4652, 0.2251, 0.8087], ["In", 0.0533, 0.1352, 0.7721], ["O", 0.3658, 0.7042, 0.8645], ["O", 0.013, 0.6946, 0.8053], ["Al", 0.0145, 0.8873, 0.6802], ["O", 0.6219, 0.6917, 0.9023], ["Al", 0.6142, 0.2919, 0.7407], ["O", 0.0038, 0.4993, 0.7599], ["O", 0.6473, 0.9276, 0.8616], ["O", 0.7487, 0.0411, 0.8077], ["Al", 0.9698, 0.1381, 0.895], ["O", 0.3581, 0.382, 0.7047], ["O", 0.6582, 0.6147, 0.7127], ["Al", 0.0072, 0.3096, 0.8384], ["O", 0.9195, 0.3902, 0.8195], ["O", 0.3129, 0.1561, 0.9632], ["Al", 0.6735, 0.0113, 0.9398], ["O", 0.3338, 0.6539, 0.9644], ["O", 0.1918, 0.3355, 0.6521], ["O", 0.8854, 0.1572, 0.7546], ["O", 0.4681, 0.1175, 0.7332], ["O", 0.8235, 0.1666, 0.6537], ["O", 0.985, 0.0135, 0.8677], ["Al", 0.8323, 0.7124, 0.7908], ["Al", 0.2504, 0.7831, 0.8599], ["O", 0.8564, 0.4752, 0.9155], ["Al", 0.8926, 0.3314, 0.9354], ["O", 0.7222, 0.373, 0.7092], ["O", 0.5272, 0.8871, 0.9147], ["O", 0.853, 0.6708, 0.9617], ["Al", 0.4032, 0.0978, 0.8381], ["Al", 0.2782, 0.0404, 0.7366], ["O", 0.2565, 0.1603, 0.7624], ["O", 0.968, 0.7587, 0.9091], ["O", 0.8451, 0.6934, 0.6496], ["O", 0.6716, 0.3315, 0.9614], ["Al", 0.5208, 0.9781, 0.7214], ["In", 0.8065, 0.8106, 0.9315], ["O", 0.0052, 0.0073, 0.9643], ["O", 0.8182, 0.0094, 0.9164], ["Al", 0.1558, 0.868, 0.7971], ["O", 0.4308, 0.6018, 0.752], ["Al", 0.3401, 0.5035, 0.9492], ["O", 0.8252, 0.1749, 0.9624], ["Al", 0.3532, 0.5654, 0.8323], ["Al", 0.5598, 0.7696, 0.7687], ["O", 0.2564, 0.1125, 0.8524], ["Al", 0.4998, 0.5031, 0.8936], ["Al", 0.6707, 0.5946, 0.8389], ["O", 0.6982, 0.2495, 0.7712], ["O", 0.4677, 0.0015, 0.6516], ["In", 0.1411, 0.9776, 0.8908], ["O", 0.0636, 0.2072, 0.8174], ["O", 0.3363, 0.4986, 0.9101], ["O", 0.1885, 0.3348, 0.9645], ["O", 0.5663, 0.9369, 0.7588], ["O", 0.1513, 0.6256, 0.9178], ["O", 0.6879, 0.3349, 0.6531], ["O", 0.2914, 0.9099, 0.8908], ["Al", 0.5368, 0.7851, 0.8856], ["O", 0.4922, 0.5075, 0.9636], ["O", 0.1597, 0.8617, 0.6522], ["Al", 0.0897, 0.0751, 0.835], ["O", 0.5132, 0.736, 0.8089], ["O", 0.1916, 0.0106, 0.7009], ["O", 0.5051, 0.4786, 0.6515], ["O", 0.538, 0.8237, 0.7063], ["O", 0.0629, 0.9673, 0.8027], ["O", 0.4938, 0.5421, 0.8541], ["Al", 0.9151, 0.6045, 0.8822], ["Al", 0.6559, 0.338, 0.9222], ["O", 0.6555, 0.823, 0.6507], ["O", 0.8834, 0.1986, 0.8662], ["In", 0.1276, 0.4626, 0.6768], ["O", 0.9958, 0.9963, 0.6522], ["O", 0.3493, 0.8975, 0.701], ["O", 0.1523, 0.803, 0.9616], ["O", 0.6846, 0.1065, 0.7044], ["O", 0.9843, 0.4858, 0.9634], ["O", 0.7031, 0.1919, 0.9127], ["In", 0.3289, 0.8267, 0.9334], ["Al", 0.0381, 0.5474, 0.7986], ["O", 0.2913, 0.9058, 0.8275], ["Al", 0.8172, 0.757, 0.7295], ["Al", 0.1624, 0.1616, 0.9502], ["Al", 0.7195, 0.0933, 0.7734], ["O", 0.5863, 0.1602, 0.8513], ["O", 0.9851, 0.4937, 0.6519], ["In", 0.7503, 0.9667, 0.6838], ["In", 0.7347, 0.5316, 0.6789], ["Al", 0.6801, 0.8777, 0.8254], ["O", 0.218, 0.5721, 0.8032], ["Al", 0.3696, 0.7491, 0.6891], ["O", 0.5118, 0.9952, 0.9628], ["O", 0.0265, 0.3267, 0.9127], ["O", 0.9485, 0.7165, 0.7009], ["O", 0.7742, 0.7762, 0.8259], ["O", 0.1728, 0.4344, 0.8572]]}, "definitions": "The barrier for holes is the channel's valence edge less the insulator's, and that for electrons is the insulator's conduction edge less the channel's. By our own rule, the glass's valence edge passes over one filled level for every 20 anions, which in oxides usually puts it 0.2 to 0.7 eV under the highest, and with nitrogen can put it further. Its conduction edge passes over up to as many empty levels that are spread over fewer than ten atoms.", "run_times": ["r²SCAN and HSE06 on the channel's crystal (8 atoms): 8 s on 16 vCPUs (Intel Xeon).", "melt, quench and vibrations of the glass with PET-MAD, 6 runs (125 atoms): 2,620 to 3,454 s each on 4 vCPUs (AMD EPYC).", "r²SCAN relaxation of the glass in the DFT code, 6 runs (125 atoms): 129 to 639 s each on 16 vCPUs (AMD EPYC, Intel Xeon).", "levels of the glass in the DFT code, once with HSE06 and twice with dielectric-dependent PBE0, 6 runs (125 atoms): 150 to 293 s each on 16 vCPUs (AMD EPYC, Intel Xeon).", "melt and quench of the insulator on the channel with PET-MAD, 10 runs (295 atoms): 730 to 3,241 s each on 16 vCPUs (AMD EPYC, Intel Xeon).", "r²SCAN relaxation of the stack in the DFT code, 10 runs (391 atoms): 128 to 475 s each on 16 vCPUs (AMD EPYC, Intel Xeon)."]}